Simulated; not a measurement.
{"formula": "Cs2AcPuO6", "space_group": "Fm-3m", "property": "effective masses", "method": {"name": "r²SCAN without spin–orbit coupling or phonons, as the bare bands' conductivity masses, averaged over each edge's carriers at 300 K", "program": "The DFT code and BoltzTraP2 26.3.1", "known_error": "We have no test on magnets or on bands as narrow as its electrons', whose masses depend strongly on the functional, and whose real carriers often hop as small polarons."}, "notes": ["The distance to the next band is the least at one k-point, among the states within 0.1 eV of the edge.", "The masses are averaged over magnetic domains.", "The moments are held in their order, which a real crystal may have lost at 300 K. Another order, even of nearly the same energy, can halve or double a heavy mass.", "In reality an actinide's 5f bands are much changed by spin–orbit coupling and by correlation, which are left out, so the figures for any edge that is made of them are only a rough guide.", "The remaining notes are on the crystal's structure and ground state.", "A partly filled 5f shell has several states in r²SCAN, and a calculation can end in one that is up to 0.1 eV per atom above the lowest, with another gap and another ranking of the magnetic orders.", "r²SCAN puts the filled 5f levels of plutonium too high and the empty ones too low, so the real gap may be much wider than r²SCAN's, as it was by 1.5 to 2 eV in our tests of three dioxides.", "With spin–orbit coupling a gap in r²SCAN is usually too narrow, so it needn't be nearer the real one than the gap without.", "r²SCAN can choose the wrong magnetic order, or give one to a crystal that really has none."], "caution": "The crystal's structure or ground state is in some doubt; see the notes after the results.", "values": {"electron_mass_mₑ": 28, "electron_density_of_states_mass_mₑ": 25, "effective_density_of_conduction_states_at_300_K_per_cm3": 3e+21, "distance_to_the_next_conduction_band_of_its_spin_eV": 0.0, "hole_mass_mₑ": 1.4, "hole_density_of_states_mass_mₑ": 2.9, "effective_density_of_valence_states_at_300_K_per_cm3": 1.2e+20, "distance_to_the_next_valence_band_of_its_spin_eV": 0.0}, "structure": {"cell": {"a": 9.061}, "sites": [["Cs", "8c", 0.25, 0.25, 0.25], ["Ac", "4a", 0, 0, 0], ["Pu", "4b", 0.5, 0.5, 0.5], ["O", "24e", 0.2773, 0, 0]], "relaxed_in": "r²SCAN", "starting_structure": "a calculated one from the Alexandria database"}, "ground_state": {"method": "r²SCAN", "program": "dft", "energy_above_hull_meV_per_atom": 0, "magnetic_order": "antiferromagnetic"}, "notes_on_the_results": {"notes": ["Three bands of one spin meet at the valence top, to within 5 meV.", "The magnetic cell is twice as large as the crystal's primitive cell. That folds the bands, so the next band can be the same one, brought from another wavevector.", "The remaining notes are on the crystal's structure and ground state.", "The ground state's moments on plutonium are the spins alone, without the orbital moments that spin–orbit coupling brings. The real moments on plutonium, and their order, may be quite different, or they may vanish."]}, "run_times": {"this_property": ["r²SCAN single point with band energies, 6 runs (20 atoms, 108 k-points, spin-polarised): from 15 s (bands at 7 k-points) to 98 s (bands at 320 k-points) on 16 vCPUs, summing to 4.6 min.", "BoltzTraP2, band interpolation and Boltzmann transport (20 atoms, 38 bands, 255 irreducible k-points): 32 s on 4 vCPUs (AMD EPYC).", "Together these used 75 vCPU-minutes."]}}